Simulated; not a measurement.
{"formula": "Nb3MnRu4", "space_group": "Pmmm", "property": "electric field gradients and quadrupole couplings", "method": {"name": "r²SCAN", "program": "dft", "known_error": "In our tests on 74 crystals, none a known magnet or with a U, 83 quadrupole couplings lay typically 10% from the measured ones, but small ones can be far off, and in four salts with nearly degenerate d orbitals Fe's Mössbauer splittings were mostly 1.6 to 3 times too large."}, "notes": ["The gradients are for atoms at rest. Vzz is the tensor's principal value of largest size. A coupling is the size of eQVzz/h, for the isotope's tabulated quadrupole moment Q (Stone, IAEA, INDC(NDS)-0833, 2021). A site's number counts its element's sites in the structure's order.", "The remaining notes are on the crystal's structure and ground state.", "r²SCAN can give a metal moments that are too large, or that the real one lacks, and can choose the wrong order."], "caution": "Some of these results are doubtful; see the notes after them.", "structure": {"cell": {"a": 3.208, "b": 4.379, "c": 8.74}, "sites": [["Nb", "1a", 0, 0, 0], ["Nb", "2r", 0, 0.5, 0.2619], ["Mn", "1c", 0, 0, 0.5], ["Ru", "1f", 0.5, 0.5, 0], ["Ru", "1h", 0.5, 0.5, 0.5], ["Ru", "2s", 0.5, 0, 0.2465]], "relaxed_in": "r²SCAN", "starting_structure": "a calculated one from the Alexandria database"}, "values": {"sites": {"Nb1": {"Vzz_1e21_V_per_m2": 3.07, "asymmetry": 0.29, "Vzz_axis": "along b", "isotope": "93Nb", "quadrupole_coupling_size_MHz": 23.7, "highest_NQR_line_MHz": 3.93}, "Nb2": {"Vzz_1e21_V_per_m2": -1.0, "asymmetry": 0.42, "Vzz_axis": "along a", "isotope": "93Nb", "quadrupole_coupling_size_MHz": 7.72, "highest_NQR_line_MHz": 1.27}, "Mn": {"Vzz_1e21_V_per_m2": -0.84, "asymmetry": 0.26, "isotope": "55Mn", "quadrupole_coupling_size_MHz": 6.73, "highest_NQR_line_MHz": 1.99}, "Ru1": {"Vzz_1e21_V_per_m2": 3.62, "asymmetry": 0.95, "isotope": "101Ru", "quadrupole_coupling_size_MHz": 40.2, "highest_NQR_line_MHz": 10.7}, "Ru2": {"Vzz_1e21_V_per_m2": -5.76, "asymmetry": 0.6, "isotope": "101Ru", "quadrupole_coupling_size_MHz": 64.1, "highest_NQR_line_MHz": 18.1}, "Ru3": {"Vzz_1e21_V_per_m2": -1.99, "asymmetry": 0.72, "isotope": "101Ru", "quadrupole_coupling_size_MHz": 22.1, "highest_NQR_line_MHz": 6.13}}}, "ground_state": {"method": "r²SCAN", "program": "dft", "energy_above_hull_meV_per_atom": 5, "magnetic_order": "ferrimagnetic"}, "notes_on_the_results": {"notes": ["At Nb2, a coarser mesh of k-points changes the gradient by 9%.", "By Löwdin's projections, Nb1's d orbitals hold 4.11 electrons, and dxy + dx²−y² − (dxz + dyz)/2 − dz² is +0.03, with z along the axis of Vzz; Nb2's d orbitals hold 4.14 electrons, and dxy + dx²−y² − (dxz + dyz)/2 − dz² is −0.04, with z along the axis of Vzz. These counts move charge from anions to cations, so they compare only between sites with like neighbours, and to about 0.03 electron. A positive imbalance makes Vzz more positive, but uneven p orbitals, which aren't counted, often outweigh it.", "At Mn, Ru1, Ru2 and Ru3, a coarser mesh of k-points may change the gradient by up to a quarter, or by 0.04 × 10²¹ V/m² where it is small.", "The gradients are those of the magnetic state, whose order, uneven filling of the orbitals or slight distortion can give a site a gradient or an asymmetry that the structure's symmetry forbids. Where it makes a site's atoms differ, the largest is given. Vzz runs from −1.00 to −0.92 at Nb2 and from −1.99 to −1.91 at Ru3. An NQR line leaves out the hyperfine field of that order, which would split it.", "Where the asymmetry is near 1, Vzz's sign and axis say little."]}, "run_times": {"this_property": ["r²SCAN single point with electric field gradients, 2 runs (16 atoms, spin-polarised): 75 s (352 k-points) and 1.8 min (768 k-points) on 16 vCPUs (AMD EPYC).", "r²SCAN single point (16 atoms, 352 k-points, spin-polarised): 69 s on 16 vCPUs (AMD EPYC).", "Together these used 67 vCPU-minutes."]}}